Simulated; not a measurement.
{"formula": "ScCoSi", "space_group": "Pnma", "property": "surface energy and work function", "of": {"face": "(1 0 0)", "termination": "Sc, with Co at 0.90 Å beneath it as cut"}, "method": {"name": "r²SCAN on a slab", "program": "dft", "known_error": "In our r²SCAN tests on four faces of Fe and Ni, work functions were 0.25 to 1.0 eV too low, and Fe's mean surface energy matched measurement; other magnets' are untested."}, "notes": ["Those differ slightly, which adds to the error of any difference between the runs, and can by itself fail a check.", "The slab was started in the crystal's magnetic order, and no other was tried at the face.", "The surface stress is rough: in our test on one face of a metal, it went from 0.8 to 1.9 N/m with the mesh and the thickness.", "The moments are sizes, for each element's outermost atoms, however deep those lie. Each is within a sphere whose radius is about 0.4 of its atom's shortest bond, so a change in that bond at the face changes the value by that alone.", "The cut parts a slightly buckled plane of atoms, and a face that ends in the whole plane can have very different values.", "The cut breaks 22.2 Sc–Co (2.68 to 3.20 Å), 22.2 Sc–Si (2.75 to 2.86 Å), 14.8 Sc–Sc (3.31 to 3.33 Å) and 7.4 Co–Si (2.32 Å) bonds per nm², for the two new faces together.", "The slab is bare and stoichiometric. A learned potential (PET-OMat) chose its cut and starting positions, from which r²SCAN relaxed it. A reconstruction may have been missed, and no other thickness was tried."], "caution": "The crystal's structure or ground state is in some doubt; see the notes after the results.", "structure": {"cell": {"a": 6.445, "b": 3.979, "c": 6.789}, "sites": [["Sc", "4c", 0.0106, 0.25, 0.1958], ["Co", "4c", 0.3491, 0.25, 0.9408], ["Si", "4c", 0.2048, 0.25, 0.6105]], "relaxed_in": "r²SCAN", "starting_structure": "a calculated one from the Materials Project", "slab": {"atoms": 48, "thickness_A": 12.9, "surface_cell": {"a": 6.79, "b": 7.96, "gamma": 90.0}}}, "values": {"surface_energy_J_per_m2": 2.07, "work_function_eV": 2.73, "tensile_surface_stress_averaged_over_directions_N_per_m": 2.0, "outer_atoms_move_out_from_slab_middle_A": {"Sc": -0.2}, "moment_within_spheres_of_topmost_atoms_μB": {"Co": 0.07}, "their_moment_within_spheres_in_the_crystal_μB": {"Co": 0.59}}, "ground_state": {"method": "r²SCAN", "program": "dft", "energy_above_hull_meV_per_atom": 0, "magnetic_order": "antiferromagnetic"}, "notes_on_the_results": {"notes": ["The remaining notes are on the crystal's structure and ground state.", "DFT often gives a metal weak moments that the real one lacks, so this one's may not be real."]}, "run_times": {"this_property": ["The learned potential PET-OMat, first guess at the structure, which DFT may not use (24 atoms): 9 s on 4 vCPUs (Intel Xeon).", "The learned potential PET-OMat, screening and relaxations of candidate slabs, 4 runs: from 76 s (at most 131 atoms, 2 faces) to 3.9 min (at most 96 atoms, 11 faces) on 16 vCPUs (AMD EPYC), summing to 9.0 min.", "r²SCAN relaxation in a fixed cell (72 atoms, 20 k-points, spin-polarised, cell with vacuum, 5 steps): 2.5 min on 16 vCPUs (AMD EPYC).", "r²SCAN single point (72 atoms, 42 k-points, spin-polarised, cell with vacuum): 23 min on 32 vCPUs (Intel Xeon).", "r²SCAN single point (24 atoms, 588 k-points, spin-polarised): 3.0 min on 16 vCPUs (Intel Xeon).", "r²SCAN relaxation in a fixed cell, 2 runs (48 atoms, 30 k-points, spin-polarised, cell with vacuum, 5 steps): 2.8 to 3.1 min each on 16 vCPUs (AMD EPYC).", "r²SCAN single point, 4 runs (spin-polarised): from 1.7 min (24 atoms, 616 k-points) to 5.4 min (48 atoms, 56 k-points, cell with vacuum) on 16 vCPUs (AMD EPYC), summing to 14 min.", "Together these used 21 vCPU-hours.", "These runs were for 3 cuts of its faces together."]}}